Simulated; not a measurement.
{"formula": "NiInTiSe3", "space_group": "P2_1/m", "property": "orbital make-up of the electronic states", "method": {"name": "r²SCAN, with Löwdin's projections of the states", "program": "our DFT code", "known_error": "In our tests on 61 crystals, our DFT code and VASP agreed within 0.05 eV on a centre and 1 point on a share nine times in ten, but another choice of orbitals often changes a share by 10 to 60% of itself, and typically moves a centre by 0.1 eV, or by 0.3 for an early metal's d and 0.7 for a metal's p."}, "notes": ["Our DFT code projects the states on free atoms' orbitals, made orthogonal by Löwdin's method, and our own script averages over energy, so counts and shares are approximate.", "A shell's centre is the mean energy of the middle 80% of its filled states, over all its element's atoms, and its marks are the means around their 10% and 90% points. Its count includes its share of the bonds, so a formally empty shell has one too.", "Energies are from the Fermi level, and states are counted down to −12 eV, or −17 for In 5s, In 5p, Ti 3d and Se 4p. A shell may have gaps between its marks, so its centre is a mean and needn't be a level. Weight in a distant band can pull a mark far out, and the centre too.", "Densities of states are of both spins, and are converged to about 5%, except beside narrow peaks and in dips. Those at the Fermi level are averaged over about 0.1 eV, so beside a steep edge they take in its tail.", "The rest of the states lies in shells that aren't named, such as most elements' outer s, or in no orbital, as between the atoms. Most metals' empty p shells aren't projected on, so their neighbours' counts and shares take in part of that weight.", "These states are calculated without spin–orbit coupling, which would split In 5p and Se 4p.", "The remaining notes are on the crystal's structure and ground state.", "Without a U, r²SCAN can turn an insulating sulfide or selenide with moments into a metal, as r²SCAN did GaV₄S₈ in our tests, though most such metals had no gap in HSE06 either."], "caution": "The crystal's structure or ground state is in some doubt; see the notes after the results.", "values": {"filled_shells": {"Ni 3d": {"electrons_per_atom": 8.8, "centre_eV": -1.79, "lower_mark_eV": -3.9, "upper_mark_eV": -0.5}, "In 5s": {"electrons_per_atom": 1.7, "centre_eV": -3.6, "lower_mark_eV": -6.3, "upper_mark_eV": -0.9}, "In 5p": {"electrons_per_atom": 1.1, "centre_eV": null, "lower_mark_eV": null, "upper_mark_eV": -1.4}, "Ti 3d": {"electrons_per_atom": 2.8, "centre_eV": -2.51, "lower_mark_eV": -6.8, "upper_mark_eV": -0.5}, "Se 4p": {"electrons_per_atom": 4.6, "centre_eV": -3.57, "lower_mark_eV": -5.6, "upper_mark_eV": -1.1}}, "states_at_the_fermi_level_per_eV_per_atom": 0.45, "mean_states_per_eV_per_atom_in_ranges_from_the_fermi_level": {"−1.5 to 0 eV": 0.83, "−0.3 to 0 eV": 0.65, "0 to 0.3 eV": 0.34, "0 to 1.5 eV": 0.56}, "shares_at_the_fermi_level_percent": {"Ni 3d": 42, "Se 4p": 29, "Ti 3d": 18, "In 5s": 5, "In 5p": 2, "the rest": 4}, "states_at_the_fermi_level_per_eV_per_atom_of_its_element": {"Ni 3d": 1.15, "In 5s": 0.13, "In 5p": 0.05, "Ti 3d": 0.49, "Se 4p": 0.26}}, "structure": {"cell": {"a": 8.387, "b": 3.663, "c": 9.202, "beta": 112.21}, "sites": [["Ni", "2e", 0.0857, 0.25, 0.0988], ["In", "2e", 0.2419, 0.25, 0.7425], ["Ti", "2e", 0.7027, 0.25, 0.6728], ["Se", "2e", 0.102, 0.25, 0.3605], ["Se", "2e", 0.5359, 0.25, 0.3613], ["Se", "2e", 0.7775, 0.25, 0.9632]], "relaxed_in": "r²SCAN", "starting_structure": "a calculated one from the Alexandria database"}, "ground_state": {"method": "r²SCAN", "program": "our DFT code", "energy_above_hull_meV_per_atom": 78, "magnetic_order": "antiferromagnetic", "kind_of_order_is_decided_in_this_method": false}, "notes_on_the_results": {"notes": ["Part of In 5p lies far down, among the s bands, which pull its lower mark down to −13.8 eV, and can pull its centre too, which comes out at −5.74 eV, so neither is given as a value.", "Within 1.5 eV of the Fermi level the density of states, per eV and atom and averaged over about 0.1 eV, is highest (1.27) at −1.15 eV. It stays above half of that from −2.33 to −0.53 eV, which reaches beyond those 1.5 eV. Within 1.5 eV of the Fermi level it is lowest (0.18) at +0.40 eV.", "The remaining notes are on the crystal's structure and ground state.", "The magnetic order is undecided, since the lowest states are too close to rank with confidence. DFT often gives a metal weak moments that the real one lacks, so this one's may not be real."]}, "run_times": {"this_property": ["Our DFT code, r²SCAN single point with density of states (24 atoms, 120 k-points, 720-point k-mesh for the density of states, spin-polarised): 3.9 min on 16 vCPUs (AMD EPYC)."]}}